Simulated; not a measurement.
{"material": "Fd-3m ZrMo₂(100) on I4/mcm Mo₂B(001)", "family": "joints between two conductors", "design": {"substrate": "Mo2B", "film": "ZrMo2", "fit": 1}, "method": "One abrupt interface between two stoichiometric slabs in vacuum, at 0 K, with the film strained to the substrate. Indices are on the axes of each space group's standard setting. Each crystal was relaxed beforehand in r²SCAN+rVV10 in VASP. The learned potential PET-MAD ranked its faces and endings, and with D3 chose the arrangement, and but for magnetic metals and some other magnets set the film's thinning and inner displacements and each slab's far face, which DFT holds as they are. r²SCAN+rVV10 in our DFT code (PAW, 480 eV, dipole correction) relaxed up to 6 Å on each side of the interface, and the same atoms of each slab alone, for up to three pairs of endings. The values are those of the pair with the highest work of separation less the cost of its two cuts, which is the potential's less what the bare slabs gain in DFT.", "check_against_measurements": {"summary": "The works were compared with published values for 30 pairs. The 6 pairs of solid elements, whose values rest on estimated surface energies, were 0.27 J/m² off (root mean square), but the 24 of a metal on a carbide, nitride or boride, mostly measured as liquid drops and then raised by 28% (the median by which the solid metals' calculated surface energies exceed their liquids' measured surface tensions), were 1.3 J/m² too high on average, and their differences hardly beat predicting none (1.15 against 1.26 J/m²). The work functions of 41 faces, nearly all of elements, were 0.31 eV off, and 0.11 eV too low on average. Works between other compounds, and the distance, are unchecked. About a fifth of the library was added after this comparison: most of its magnets, ordered alloys and semimetals, every crystal of over 24 atoms, and those with Pr, Nd or a noble gas.", "properties": {"work of separation": {"bar": "missed, with an error in a change of 1.18 J/m², against a bar of 0.45 and 1.44 for predicting no change", "least_change_taken_as_resolved": "1.45 J/m²"}, "contact potential": {"bar": "missed, with an error in a change of 0.41 eV, against a bar of 0.30 and 0.82 for predicting no change", "least_change_taken_as_resolved": "0.45 eV"}}}, "warnings": ["Nothing tests how far the two crystals would react in time, or whether this interface could be grown. Other faces, endings or oxygen contents can give very different values."], "substrate": {"formula": "Mo2B", "space_group": "I4/mcm", "lattice_lengths_A": [5.533, 5.533, 4.753], "face": "(001)", "cells_in_the_ending": 1, "outer_planes_before_relaxing": "Mo₄, B₂ at 1.2 Å, Mo₄ at 2.4 Å", "on_the_relaxed_bare_face": "each element's outermost atom lies at a depth of 0.0 Å for Mo and 0.8 Å for B", "bare_work_function_eV": 4.96}, "film": {"formula": "ZrMo2", "space_group": "Fd-3m", "lattice_lengths_A": [7.587, 7.587, 7.587], "face": "(100)", "cells_in_the_ending": 1, "outer_planes_before_relaxing": "Zr, Mo₂ at 0.9 Å, Zr at 1.9 Å, Mo₂ at 2.8 Å", "on_the_relaxed_bare_face": "each element's outermost atom lies at a depth of 0.0 Å for Zr and 0.8 Å for Mo", "note": "The lattice lengths are the unstrained crystal's, and the bare levels the strained film's.", "bare_work_function_eV": 3.48}, "fit": "1 cell of ZrMo₂(100) on 1 of Mo₂B(001), with [01-1] along [010], in 30.6 Å² and 51 atoms; the film is strained by +3.1% and +3.1% in the plane and −2.9% along its normal", "values": {"work_of_separation_J_per_m2": 5.05, "shortest_distance_across_A": 2.57, "contact_potential_eV": -1.48}, "standard_errors": {"work_of_separation_J_per_m2": 0.01, "contact_potential_eV": 0.17, "shortest_distance_across_A": 0.06}, "definitions": {"work_of_separation_J_per_m2": "The energy to part the interface into two relaxed slabs, with the film still strained.", "shortest_distance_across_A": "The shortest distance between an atom of the substrate and one of the film.", "contact_potential_eV": "The film's work function less the substrate's, on the bare faces that join.", "standard_errors": "Rough allowances for tied endings, a field in a slab, charge in r²SCAN's bands or a semimetal's gap on the k-mesh. They aren't statistical, and leave out the method's own error."}, "search": ["the learned potential PET-MAD, with D3's dispersion, relaxed 48 placings of 6 pairs of endings, and has a work of separation of 5.20 J/m² for this one", "Mo₂B ends, before relaxing and in one cell of its face, in Mo₄, B₂ at 1.2 Å, Mo₄ at 2.4 Å", "ZrMo₂ ends, before relaxing and in one cell of its face, in Zr, Mo₂ at 0.9 Å, Zr at 1.9 Å, Mo₂ at 2.8 Å"], "other_endings": ["in the same DFT with ZrMo₂ ending in Mo₂, Zr at 0.9 Å, Mo₂ at 1.9 Å, Zr at 2.8 Å, which ranks 0.00 J/m² behind: contact potential −1.14 eV and work of separation 5.04 J/m², with a bare work function of 3.82 eV for ZrMo₂ and Mo–Mo nearest across (its joined cell's furthest atom, of Mo, moved 0.36 Å)", "in the same DFT with Mo₂B ending in B₂, Mo₄ at 1.2 Å, B₂ at 2.4 Å and ZrMo₂ ending in Mo₂, Zr at 0.9 Å, Mo₂ at 1.9 Å, Zr at 2.8 Å, which ranks 0.22 J/m² behind: contact potential −1.33 eV and work of separation 4.84 J/m², with a bare work function of 5.16 eV for Mo₂B, a bare work function of 3.82 eV for ZrMo₂ and Mo–B nearest across (its joined cell's furthest atom, of B, moved 0.37 Å)", "another pair of endings ties with the first, in this ranking or in the potential's alone, so its values could have come first"], "bonding": "shortest distance across 2.57 Å (Mo–Mo, the film's atom first); contacts within 1.17 times their covalent radii and 0.7 Å of both atoms' shortest: Mo–Mo 19.6 per nm² at 2.57–3.17 Å, Zr–Mo 16.3 per nm² at 2.57–3.29 Å, Zr–B 3.3 per nm² at 2.73 Å", "structure": {"cell_A": [[5.533, 0.0, 0.0], [0.0, 5.533, 0.0], [0.0, 0.0, 38.4]], "symbols": "B B Mo Mo Mo Mo B B Mo Mo Mo Mo B B Mo Mo Mo Mo B B Mo Mo Mo Mo B B Mo Mo Mo Mo Mo Mo Zr Mo Mo Zr Mo Mo Zr Mo Mo Zr Mo Mo Zr Mo Mo Zr Mo Mo Zr", "substrate_atoms": 30, "positions_from_the_learned_potential_A": [[2.77, 2.76, 7.63], [5.53, 5.53, 7.63], [1.82, 0.94, 8.31], [3.71, 4.59, 8.31], [4.59, 1.82, 8.31], [0.94, 3.71, 8.31], [0.0, 5.53, 9.48], [2.77, 2.77, 9.48], [4.59, 3.72, 10.65], [0.95, 1.82, 10.65], [1.82, 4.59, 10.65], [3.71, 0.95, 10.65], [2.77, 2.77, 11.84], [0.0, 0.0, 11.85], [1.85, 0.95, 13.04], [3.68, 4.59, 13.03], [4.58, 1.85, 13.04], [0.95, 3.68, 13.03], [0.0, 0.0, 14.07], [2.76, 2.76, 14.36], [4.66, 3.73, 15.36], [0.9, 1.77, 15.43], [1.78, 4.63, 15.4], [3.74, 0.88, 15.38], [2.76, 2.72, 16.34], [0.01, 0.02, 16.85], [1.92, 1.04, 17.89], [3.52, 4.56, 17.59], [4.57, 2.01, 17.68], [1.12, 3.67, 17.79], [3.37, 5.29, 30.77], [0.81, 5.29, 30.77], [2.09, 2.52, 30.02], [4.86, 1.14, 29.19], [4.86, 3.89, 29.19], [2.09, 5.28, 28.23], [0.7, 2.52, 27.37], [3.47, 2.52, 27.37], [4.85, 5.29, 26.44], [2.09, 3.9, 25.51], [2.08, 1.13, 25.51], [4.85, 2.52, 24.59], [3.47, 5.29, 23.66], [0.73, 5.28, 23.67], [2.1, 2.52, 22.76], [4.85, 1.17, 21.94], [4.85, 3.89, 21.91], [2.13, 5.29, 20.84], [0.7, 2.51, 20.06], [3.38, 2.58, 19.98], [5.0, 5.38, 19.5]], "relaxed_positions_A": [[2.77, 2.76, 7.63], [5.53, 5.53, 7.63], [1.82, 0.94, 8.31], [3.71, 4.59, 8.31], [4.59, 1.82, 8.31], [0.94, 3.71, 8.31], [0.0, 5.53, 9.48], [2.77, 2.77, 9.48], [4.59, 3.72, 10.65], [0.95, 1.82, 10.65], [1.82, 4.59, 10.65], [3.71, 0.95, 10.65], [2.77, 2.77, 11.84], [0.0, 0.0, 11.85], [1.84, 0.96, 13.02], [3.68, 4.58, 13.03], [4.58, 1.85, 13.02], [0.96, 3.69, 13.02], [-0.0, 0.01, 14.07], [2.76, 2.77, 14.35], [4.66, 3.73, 15.37], [0.91, 1.75, 15.42], [1.78, 4.63, 15.4], [3.74, 0.88, 15.38], [2.75, 2.72, 16.36], [0.01, 0.03, 16.85], [1.9, 1.03, 17.9], [3.52, 4.58, 17.58], [4.56, 2.0, 17.71], [1.11, 3.66, 17.81], [3.39, 5.29, 30.8], [0.83, 5.29, 30.8], [2.11, 2.51, 30.05], [4.88, 1.13, 29.23], [4.88, 3.89, 29.22], [2.11, 5.28, 28.26], [0.72, 2.51, 27.4], [3.5, 2.51, 27.4], [4.87, 5.28, 26.47], [2.11, 3.9, 25.54], [2.1, 1.13, 25.54], [4.87, 2.51, 24.62], [3.49, 5.29, 23.72], [0.74, 5.28, 23.73], [2.11, 2.52, 22.79], [4.86, 1.17, 21.96], [4.86, 3.9, 21.94], [2.14, 5.29, 20.92], [0.72, 2.52, 20.08], [3.39, 2.58, 20.03], [5.0, 5.4, 19.52]], "largest_force_eV_per_A": 0.059}, "run_times": ["structure search with the learned potential PET-MAD and D3 (51 atoms): 157 s on 16 vCPUs (AMD EPYC).", "r²SCAN+rVV10 relaxation of a slab in our DFT code, 7 runs (21 to 51 atoms): 52 to 153 s each on 16 vCPUs (Intel Xeon).", "r²SCAN+rVV10 single point of a slab in our DFT code, 7 runs (21 to 51 atoms): 26 to 102 s each on 16 vCPUs (Intel Xeon)."]}